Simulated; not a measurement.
{"material": "amorphous Be₀.₈Al₀.₂O₁.₁ on Si", "family": "amorphous insulators on silicon, germanium and other cubic channels", "design": {"channel": "Si", "host": "Be", "guest": "Al", "share": 0.2, "nitrogen": 0}, "what": "one periodic stack of amorphous Be₀.₈Al₀.₂O₁.₁ and Si(001), with two interfaces", "formula": "Al16Be64O104Si88", "method": "A stack is periodic, with two abrupt interfaces on Si(001), and has no native oxide, interlayer, hydrogen or fixed charge. The insulator has just enough extra anions to take the electrons of the faces' cut bonds. The insulator was melted and quenched between the faces by the learned potential PET-MAD, with every mass set to 25 u, under restraints that keep the channel whole, its back bonds free of anions, the anions apart and the film unpolarised. Then r²SCAN relaxed it for up to about eight steps at one k-point, with the channel's inner planes held, and lined up the two sides by the potentials at their atoms. The insulator's edges are medians over 6 cells of the glass alone, which PET-MAD quenched and r²SCAN relaxed. They are from PBE0 with 1/ε∞ of exact exchange, in one snapshot of PET-MAD's zero-point and 300 K vibrations. The channel's edges are HSE06's at r²SCAN's lattice, with the valence edge raised as spin–orbit coupling raises r²SCAN's. The code is our DFT code, but for the channel's lattice and spin–orbit shift and the glass's ε∞, which are VASP's.", "check_against_measurements": {"summary": "This method failed its check, against internal photoemission from one group on 12 channels and photoemission from seven groups on silicon. Between channels, a change in the insulator's conduction edge over the channel's valence edge was 0.68 eV off (root mean square), where 0.5 was allowed and predicting no change gives 0.70. A change of insulator was 0.69 eV off for electrons, against 0.64, and 0.87 for holes, against 0.92. Without silica, both were about twice as far off as predicting no change. Against internal photoemission, the conduction edges of insulators other than silica lay 0.5 eV too low on silicon, on average, and 0.5 eV too high on germanium. Barriers for holes were 0.7 eV too high on average, and Al₂O₃'s and HfO₂'s on silicon 0.9 to 2.3 eV too high. Nine of the alloy channels weren't compared, SiGe among them. The channel's gap, which the barrier for electrons subtracts, is unchecked, as are the density, the permittivity and the bonds.", "properties": {}}, "caveats": ["The potential feels no long-range field, and it sets where the ions near the interface end up, and so the interface's dipole. Melting eight pairs again in r²SCAN moved their mean barriers by up to 0.7 eV, and the standard errors leave that out.", "A stack has a gap if r²SCAN gives it over 0.3 eV at its one k-point. The others are averaged in, and the mean is unsound if they are the majority.", "By our own rule, a cell is partly crystallised if its cations' strongest Bragg peak is over half a perfect crystal's. Glassy ones have 0.15 to 0.4 of it, and some lie between.", "The hybrid's gaps of these glasses can miss those of real films by about 2 eV either way. Silica's is 9.9 eV against a measured 8.9 (Afanas'ev and Stesmans, 2000)."], "this_stack": {"electron_barrier_ev": 1.26, "hole_barrier_ev": 5.624, "r2scan_gap_at_one_k_point_ev": 1.273}, "mean_of_all_stacks": {"electron_barrier_ev": 2.09, "hole_barrier_ev": 4.794, "percent_with_a_gap": 80.0}, "partly_crystallised": false, "strongest_bragg_peak_of_the_cations": 0.109, "mean_atom_of_the_channel_faces": {"bonds_to_insulator_anions": 2.0, "bonds_to_insulator_cations": 0.0, "bonds_along_the_face": 0.0, "share_with_under_four_bonds": 0.0}, "largest_force_left_ev_angstrom": 0.093, "quench_ps": 14.4, "structure_from_learned_potential": {"lattice_angstrom": [[10.88, 0.0, 0.0], [0.0, 10.88, 0.0], [0.0, 0.0, 31.798]], "sites_fractional": [["Si", 0.0188, 0.0232, 0.4258], ["Si", 0.2335, 0.2238, 0.4263], ["Si", 0.0202, 0.5246, 0.4282], ["Si", 0.2214, 0.7365, 0.4267], ["Si", 0.5204, 0.0378, 0.4279], ["Si", 0.7259, 0.2475, 0.4239], ["Si", 0.5241, 0.5414, 0.4301], ["Si", 0.7444, 0.7408, 0.4363], ["Si", 0.1292, 0.3787, 0.3871], ["Si", 0.3777, 0.1289, 0.3817], ["Si", 0.1225, 0.88, 0.3829], ["Si", 0.3763, 0.636, 0.3869], ["Si", 0.617, 0.3892, 0.3845], ["Si", 0.8766, 0.1357, 0.3855], ["Si", 0.6339, 0.8842, 0.3911], ["Si", 0.8778, 0.6345, 0.3873], ["Si", 0.0029, 0.2575, 0.3426], ["Si", 0.2535, 0.9993, 0.3411], ["Si", 0.9988, 0.753, 0.3417], ["Si", 0.2556, 0.5025, 0.3437], ["Si", 0.501, 0.2568, 0.3411], ["Si", 0.7536, 0.0029, 0.3439], ["Si", 0.5052, 0.7597, 0.3447], ["Si", 0.7541, 0.5056, 0.3433], ["Si", 0.125, 0.125, 0.2994], ["Si", 0.375, 0.375, 0.2994], ["Si", 0.125, 0.625, 0.2994], ["Si", 0.375, 0.875, 0.2994], ["Si", 0.625, 0.125, 0.2994], ["Si", 0.875, 0.375, 0.2994], ["Si", 0.625, 0.625, 0.2994], ["Si", 0.875, 0.875, 0.2994], ["Si", 0.0, 0.0, 0.2566], ["Si", 0.25, 0.25, 0.2566], ["Si", 0.0, 0.5, 0.2566], ["Si", 0.25, 0.75, 0.2566], ["Si", 0.5, 0.0, 0.2566], ["Si", 0.75, 0.25, 0.2566], ["Si", 0.5, 0.5, 0.2566], ["Si", 0.75, 0.75, 0.2566], ["Si", 0.125, 0.375, 0.2138], ["Si", 0.375, 0.125, 0.2138], ["Si", 0.125, 0.875, 0.2138], ["Si", 0.375, 0.625, 0.2138], ["Si", 0.625, 0.375, 0.2138], ["Si", 0.875, 0.125, 0.2138], ["Si", 0.625, 0.875, 0.2138], ["Si", 0.875, 0.625, 0.2138], ["Si", 0.0, 0.25, 0.1711], ["Si", 0.25, 0.0, 0.1711], ["Si", 0.0, 0.75, 0.1711], ["Si", 0.25, 0.5, 0.1711], ["Si", 0.5, 0.25, 0.1711], ["Si", 0.75, 0.0, 0.1711], ["Si", 0.5, 0.75, 0.1711], ["Si", 0.75, 0.5, 0.1711], ["Si", 0.125, 0.125, 0.1283], ["Si", 0.375, 0.375, 0.1283], ["Si", 0.125, 0.625, 0.1283], ["Si", 0.375, 0.875, 0.1283], ["Si", 0.625, 0.125, 0.1283], ["Si", 0.875, 0.375, 0.1283], ["Si", 0.625, 0.625, 0.1283], ["Si", 0.875, 0.875, 0.1283], ["Si", 0.9965, 0.9969, 0.0847], ["Si", 0.2516, 0.2525, 0.0845], ["Si", 0.0065, 0.4929, 0.0846], ["Si", 0.2507, 0.7526, 0.0857], ["Si", 0.4962, 0.0024, 0.0848], ["Si", 0.7549, 0.2467, 0.085], ["Si", 0.4992, 0.5014, 0.0854], ["Si", 0.7538, 0.7515, 0.0851], ["Si", 0.1346, 0.3743, 0.0379], ["Si", 0.3754, 0.1311, 0.0406], ["Si", 0.1227, 0.872, 0.0426], ["Si", 0.3803, 0.6347, 0.0426], ["Si", 0.6344, 0.3805, 0.0451], ["Si", 0.8737, 0.1181, 0.0394], ["Si", 0.6268, 0.8812, 0.0434], ["Si", 0.8838, 0.623, 0.0445], ["Si", 0.0219, 0.221, 0.9991], ["Si", 0.2297, 0.015, 0.0012], ["Si", 0.025, 0.7189, 0.9994], ["Si", 0.249, 0.529, 0.9971], ["Si", 0.5273, 0.2465, 0.002], ["Si", 0.7153, 0.0223, 0.9961], ["Si", 0.5339, 0.7344, 0.0006], ["Si", 0.7418, 0.5222, 0.0019], ["O", 0.2787, 0.94, 0.5289], ["Be", 0.516, 0.335, 0.7478], ["O", 0.1968, 0.3481, 0.8384], ["Al", 0.4884, 0.0514, 0.8474], ["O", 0.3049, 0.2068, 0.5464], ["O", 0.1821, 0.5502, 0.8815], ["Be", 0.8173, 0.2544, 0.5521], ["O", 0.8415, 0.7691, 0.647], ["Be", 0.2122, 0.1818, 0.6373], ["Be", 0.8887, 0.1806, 0.7953], ["Be", 0.84, 0.4077, 0.5879], ["O", 0.3518, 0.1523, 0.8392], ["Be", 0.5379, 0.8225, 0.6515], ["O", 0.2653, 0.8089, 0.4696], ["O", 0.733, 0.1605, 0.5303], ["O", 0.8464, 0.9212, 0.5427], ["Be", 0.897, 0.0528, 0.7242], ["O", 0.5534, 0.1946, 0.8755], ["Be", 0.4199, 0.4651, 0.795], ["O", 0.639, 0.2779, 0.7557], ["O", 0.2333, 0.2236, 0.7662], ["Al", 0.7397, 0.6642, 0.6217], ["Al", 0.2246, 0.0685, 0.556], ["O", 0.444, 0.9983, 0.469], ["O", 0.3086, 0.3031, 0.6252], ["Be", 0.1182, 0.5954, 0.6244], ["Be", 0.3414, 0.923, 0.4858], ["Be", 0.5156, 0.8382, 0.567], ["Be", 0.0258, 0.6739, 0.8223], ["O", 0.4475, 0.275, 0.7081], ["Be", 0.3871, 0.5152, 0.7195], ["Be", 0.3158, 0.3223, 0.5756], ["Be", 0.2301, 0.4702, 0.656], ["O", 0.6916, 0.5281, 0.6984], ["Be", 0.038, 0.5498, 0.8851], ["O", 0.7716, 0.0526, 0.8737], ["Al", 0.0025, 0.795, 0.9064], ["O", 0.9484, 0.5073, 0.7292], ["Be", 0.0339, 0.3321, 0.9236], ["O", 0.7323, 0.4048, 0.8828], ["Be", 0.1367, 0.1176, 0.7645], ["O", 0.9147, 0.0333, 0.813], ["Al", 0.8464, 0.802, 0.7714], ["O", 0.8159, 0.1488, 0.7519], ["Be", 0.6467, 0.2223, 0.496], ["Be", 0.9255, 0.0594, 0.8681], ["O", 0.4932, 0.9018, 0.6102], ["O", 0.7894, 0.6532, 0.7643], ["Al", 0.661, 0.7623, 0.8458], ["O", 0.4682, 0.6985, 0.5612], ["Be", 0.27, 0.9139, 0.7924], ["O", 0.0295, 0.6793, 0.6004], ["O", 0.2528, 0.0531, 0.6116], ["Be", 0.0612, 0.5593, 0.7018], ["O", 0.9693, 0.4369, 0.8988], ["Be", 0.3805, 0.2258, 0.5046], ["O", 0.7086, 0.0658, 0.6096], ["O", 0.0447, 0.8246, 0.5274], ["O", 0.1586, 0.0101, 0.8003], ["O", 0.2032, 0.0371, 0.8912], ["O", 0.425, 0.6418, 0.703], ["O", 0.3113, 0.2638, 0.4662], ["Be", 0.5695, 0.6141, 0.6887], ["Be", 0.0534, 0.0494, 0.6087], ["Be", 0.4913, 0.2634, 0.9132], ["Be", 0.6856, 0.1791, 0.7862], ["O", 0.5171, 0.2721, 0.5115], ["O", 0.6864, 0.6038, 0.8433], ["O", 0.7935, 0.4812, 0.9578], ["O", 0.7156, 0.7009, 0.5678], ["O", 0.5957, 0.6883, 0.6478], ["Be", 0.0833, 0.7174, 0.5575], ["O", 0.1237, 0.1143, 0.9849], ["O", 0.9569, 0.7592, 0.9567], ["Be", 0.8524, 0.4003, 0.4916], ["O", 0.8461, 0.2688, 0.5998], ["Al", 0.305, 0.7528, 0.7079], ["Be", 0.4409, 0.2739, 0.8506], ["Be", 0.2944, 0.263, 0.8089], ["O", 0.6365, 0.6365, 0.4422], ["Be", 0.4297, 0.8409, 0.8617], ["O", 0.9524, 0.9549, 0.4633], ["O", 0.2323, 0.1653, 0.6862], ["O", 0.8545, 0.0537, 0.675], ["Be", 0.6955, 0.4123, 0.6661], ["Be", 0.6493, 0.5203, 0.8825], ["Be", 0.5996, 0.8778, 0.923], ["O", 0.7711, 0.2349, 0.8249], ["O", 0.8352, 0.4575, 0.8062], ["O", 0.0007, 0.9181, 0.6099], ["Al", 0.7202, 0.0197, 0.556], ["O", 0.3942, 0.3502, 0.8906], ["O", 0.7503, 0.3145, 0.4699], ["O", 0.5673, 0.3788, 0.6373], ["Be", 0.8063, 0.5568, 0.7272], ["O", 0.6203, 0.1366, 0.9875], ["O", 0.0425, 0.0841, 0.7295], ["Be", 0.0269, 0.9514, 0.8034], ["Be", 0.4404, 0.447, 0.9319], ["O", 0.1288, 0.1202, 0.4398], ["O", 0.7036, 0.8163, 0.8944], ["O", 0.2756, 0.4385, 0.7028], ["O", 0.1681, 0.2883, 0.9176], ["O", 0.8449, 0.3908, 0.5397], ["Be", 0.2356, 0.6789, 0.8966], ["O", 0.2829, 0.9405, 0.9621], ["Be", 0.2581, 0.04, 0.847], ["O", 0.0865, 0.5023, 0.6586], ["Be", 0.9905, 0.9366, 0.5588], ["Al", 0.7919, 0.9034, 0.677], ["Be", 0.7901, 0.9357, 0.9059], ["Be", 0.1339, 0.1572, 0.9007], ["Be", 0.5949, 0.0151, 0.6345], ["O", 0.3544, 0.4479, 0.5543], ["O", 0.1345, 0.6219, 0.9842], ["Be", 0.0675, 0.2721, 0.8377], ["O", 0.3391, 0.5571, 0.818], ["O", 0.6325, 0.6234, 0.9956], ["O", 0.2163, 0.6919, 0.5447], ["O", 0.5133, 0.775, 0.9505], ["Al", 0.2897, 0.2792, 0.7185], ["O", 0.1428, 0.6806, 0.7136], ["O", 0.4838, 0.1085, 0.6442], ["O", 0.794, 0.7767, 0.4844], ["O", 0.0636, 0.0666, 0.5588], ["Be", 0.7629, 0.9915, 0.8265], ["O", 0.0204, 0.1752, 0.8699], ["Al", 0.4862, 0.4271, 0.5213], ["Be", 0.5935, 0.6325, 0.5576], ["O", 0.4282, 0.3292, 0.8057], ["O", 0.5935, 0.4905, 0.5568], ["Be", 0.4128, 0.6552, 0.8412], ["O", 0.6178, 0.9006, 0.5403], ["O", 0.9985, 0.2842, 0.7947], ["Be", 0.7383, 0.8106, 0.5332], ["O", 0.6247, 0.1441, 0.4461], ["O", 0.1646, 0.7986, 0.9047], ["Be", 0.4724, 0.669, 0.9199], ["Al", 0.8064, 0.1708, 0.6409], ["Be", 0.8337, 0.4311, 0.9168], ["Be", 0.1271, 0.7572, 0.7544], ["O", 0.3527, 0.932, 0.8307], ["O", 0.5048, 0.9403, 0.8877], ["O", 0.9573, 0.272, 0.9573], ["O", 0.7568, 0.8523, 0.8129], ["O", 0.0822, 0.5519, 0.804], ["Al", 0.3294, 0.6071, 0.5706], ["O", 0.4983, 0.3169, 0.9567], ["O", 0.8554, 0.8967, 0.7284], ["O", 0.3624, 0.8654, 0.6746], ["Al", 0.9767, 0.4434, 0.7806], ["O", 0.0604, 0.1553, 0.6406], ["Be", 0.9634, 0.7911, 0.621], ["O", 0.9382, 0.9339, 0.8938], ["Be", 0.6252, 0.4466, 0.6007], ["O", 0.9498, 0.4666, 0.4675], ["O", 0.3721, 0.7113, 0.8858], ["O", 0.7583, 0.4955, 0.6179], ["O", 0.7171, 0.957, 0.9501], ["O", 0.5342, 0.5451, 0.9098], ["Al", 0.4577, 0.2659, 0.6524], ["O", 0.625, 0.0664, 0.8134], ["O", 0.0153, 0.7956, 0.789], ["Be", 0.7614, 0.5738, 0.8048], ["Be", 0.0935, 0.1282, 0.687], ["Be", 0.1985, 0.8159, 0.5168], ["O", 0.4699, 0.5039, 0.475], ["O", 0.4788, 0.4736, 0.752], ["Be", 0.2227, 0.9244, 0.92], ["Be", 0.7839, 0.3686, 0.8398], ["O", 0.9808, 0.6751, 0.8675], ["O", 0.2561, 0.8196, 0.7578], ["O", 0.633, 0.9168, 0.6706], ["Be", 0.2055, 0.5062, 0.833], ["O", 0.5075, 0.7556, 0.8298], ["O", 0.3318, 0.51, 0.955], ["Be", 0.6894, 0.1585, 0.858], ["Be", 0.2474, 0.3644, 0.888], ["O", 0.262, 0.5757, 0.6208], ["Be", 0.917, 0.8664, 0.4979], ["Al", 0.3743, 0.9856, 0.6384], ["O", 0.1233, 0.6299, 0.4422], ["Be", 0.7391, 0.2422, 0.7248], ["O", 0.7537, 0.2827, 0.6788]]}, "structure_after_r2scan": {"lattice_angstrom": [[10.88, 0.0, 0.0], [0.0, 10.88, 0.0], [0.0, 0.0, 31.798]], "sites_fractional": [["Si", 0.0176, 0.0189, 0.4268], ["Si", 0.2311, 0.22, 0.4272], ["Si", 0.0161, 0.5215, 0.4284], ["Si", 0.2189, 0.7298, 0.4247], ["Si", 0.5107, 0.0365, 0.4284], ["Si", 0.7252, 0.2403, 0.4226], ["Si", 0.5206, 0.5313, 0.4293], ["Si", 0.7367, 0.731, 0.4342], ["Si", 0.1265, 0.3752, 0.3884], ["Si", 0.3724, 0.1273, 0.3814], ["Si", 0.1199, 0.877, 0.3831], ["Si", 0.3742, 0.629, 0.3864], ["Si", 0.6165, 0.3838, 0.3841], ["Si", 0.8766, 0.1303, 0.3855], ["Si", 0.6256, 0.8792, 0.3924], ["Si", 0.8747, 0.6302, 0.3868], ["Si", 0.0016, 0.255, 0.3427], ["Si", 0.2506, 0.9963, 0.3408], ["Si", 0.9966, 0.7505, 0.3415], ["Si", 0.2517, 0.498, 0.3435], ["Si", 0.4987, 0.2535, 0.3408], ["Si", 0.7493, 0.9995, 0.3444], ["Si", 0.502, 0.7557, 0.3444], ["Si", 0.7521, 0.5025, 0.3427], ["Si", 0.125, 0.125, 0.2994], ["Si", 0.375, 0.375, 0.2994], ["Si", 0.125, 0.625, 0.2994], ["Si", 0.375, 0.875, 0.2994], ["Si", 0.625, 0.125, 0.2994], ["Si", 0.875, 0.375, 0.2994], ["Si", 0.625, 0.625, 0.2994], ["Si", 0.875, 0.875, 0.2994], ["Si", 0.0, 0.0, 0.2566], ["Si", 0.25, 0.25, 0.2566], ["Si", 0.0, 0.5, 0.2566], ["Si", 0.25, 0.75, 0.2566], ["Si", 0.5, 0.0, 0.2566], ["Si", 0.75, 0.25, 0.2566], ["Si", 0.5, 0.5, 0.2566], ["Si", 0.75, 0.75, 0.2566], ["Si", 0.125, 0.375, 0.2138], ["Si", 0.375, 0.125, 0.2138], ["Si", 0.125, 0.875, 0.2138], ["Si", 0.375, 0.625, 0.2138], ["Si", 0.625, 0.375, 0.2138], ["Si", 0.875, 0.125, 0.2138], ["Si", 0.625, 0.875, 0.2138], ["Si", 0.875, 0.625, 0.2138], ["Si", 0.0, 0.25, 0.1711], ["Si", 0.25, 0.0, 0.1711], ["Si", 0.0, 0.75, 0.1711], ["Si", 0.25, 0.5, 0.1711], ["Si", 0.5, 0.25, 0.1711], ["Si", 0.75, 0.0, 0.1711], ["Si", 0.5, 0.75, 0.1711], ["Si", 0.75, 0.5, 0.1711], ["Si", 0.125, 0.125, 0.1283], ["Si", 0.375, 0.375, 0.1283], ["Si", 0.125, 0.625, 0.1283], ["Si", 0.375, 0.875, 0.1283], ["Si", 0.625, 0.125, 0.1283], ["Si", 0.875, 0.375, 0.1283], ["Si", 0.625, 0.625, 0.1283], ["Si", 0.875, 0.875, 0.1283], ["Si", 0.9974, 0.9946, 0.0849], ["Si", 0.252, 0.2507, 0.0844], ["Si", 0.0073, 0.4914, 0.0847], ["Si", 0.2513, 0.7507, 0.0859], ["Si", 0.4967, 0.0009, 0.085], ["Si", 0.7551, 0.2442, 0.0851], ["Si", 0.5009, 0.4988, 0.0856], ["Si", 0.7545, 0.7492, 0.0851], ["Si", 0.1323, 0.3695, 0.0375], ["Si", 0.3733, 0.1259, 0.0404], ["Si", 0.1217, 0.8675, 0.0427], ["Si", 0.3785, 0.629, 0.0431], ["Si", 0.6332, 0.3755, 0.0447], ["Si", 0.8704, 0.1118, 0.0396], ["Si", 0.6238, 0.8755, 0.0433], ["Si", 0.8823, 0.6183, 0.0442], ["Si", 0.0185, 0.2143, 0.0], ["Si", 0.227, 0.0098, 0.0014], ["Si", 0.0246, 0.7137, 0.0001], ["Si", 0.2477, 0.5243, 0.9976], ["Si", 0.5265, 0.2383, 0.0031], ["Si", 0.712, 0.0139, 0.9961], ["Si", 0.5313, 0.7257, 0.0014], ["Si", 0.7406, 0.5156, 0.0018], ["O", 0.2836, 0.9094, 0.5307], ["Be", 0.5143, 0.3167, 0.7399], ["O", 0.1916, 0.329, 0.8373], ["Al", 0.4847, 0.0329, 0.8468], ["O", 0.3092, 0.1703, 0.5423], ["O", 0.1751, 0.5384, 0.88], ["Be", 0.8216, 0.2275, 0.5491], ["O", 0.8381, 0.7387, 0.6433], ["Be", 0.2089, 0.1543, 0.6347], ["Be", 0.8831, 0.1607, 0.7933], ["Be", 0.8401, 0.3778, 0.5863], ["O", 0.3474, 0.1307, 0.8384], ["Be", 0.5535, 0.7883, 0.6435], ["O", 0.2692, 0.801, 0.4677], ["O", 0.7346, 0.1354, 0.528], ["O", 0.8415, 0.8969, 0.543], ["Be", 0.8918, 0.03, 0.7219], ["O", 0.5493, 0.1767, 0.8753], ["Be", 0.4136, 0.4437, 0.7936], ["O", 0.632, 0.2563, 0.7526], ["O", 0.231, 0.2028, 0.7644], ["Al", 0.7396, 0.6319, 0.6163], ["Al", 0.2235, 0.0402, 0.5544], ["O", 0.4278, 0.0193, 0.4728], ["O", 0.3073, 0.2649, 0.6199], ["Be", 0.1044, 0.569, 0.6186], ["Be", 0.3394, 0.9153, 0.486], ["Be", 0.502, 0.8094, 0.5643], ["Be", 0.0164, 0.656, 0.8227], ["O", 0.441, 0.254, 0.7033], ["Be", 0.3757, 0.4953, 0.7161], ["Be", 0.3141, 0.2872, 0.5704], ["Be", 0.214, 0.4597, 0.655], ["O", 0.6798, 0.4984, 0.6966], ["Be", 0.0324, 0.5362, 0.8852], ["O", 0.7657, 0.0359, 0.8721], ["Al", 0.9989, 0.7817, 0.9068], ["O", 0.936, 0.4862, 0.7281], ["Be", 0.0305, 0.3202, 0.9241], ["O", 0.7295, 0.3838, 0.8829], ["Be", 0.1351, 0.094, 0.7619], ["O", 0.9082, 0.0141, 0.8114], ["Al", 0.8354, 0.7789, 0.7698], ["O", 0.8113, 0.1271, 0.75], ["Be", 0.6499, 0.2028, 0.494], ["Be", 0.9197, 0.0414, 0.8665], ["O", 0.4778, 0.863, 0.6101], ["O", 0.7745, 0.6309, 0.7626], ["Al", 0.6558, 0.7439, 0.8463], ["O", 0.4609, 0.6686, 0.558], ["Be", 0.2613, 0.8872, 0.7925], ["O", 0.0162, 0.6492, 0.5934], ["O", 0.2453, 0.0243, 0.6102], ["Be", 0.0452, 0.5417, 0.7001], ["O", 0.9651, 0.4223, 0.8985], ["Be", 0.389, 0.1769, 0.4982], ["O", 0.6977, 0.0425, 0.6078], ["O", 0.0422, 0.8039, 0.5243], ["O", 0.1515, 0.9872, 0.7979], ["O", 0.1939, 0.0201, 0.89], ["O", 0.416, 0.6218, 0.6994], ["O", 0.3139, 0.2563, 0.4669], ["Be", 0.5624, 0.5876, 0.685], ["Be", 0.0569, 0.0193, 0.6074], ["Be", 0.4889, 0.2467, 0.9139], ["Be", 0.6757, 0.161, 0.7851], ["O", 0.519, 0.2427, 0.51], ["O", 0.6836, 0.5853, 0.844], ["O", 0.7866, 0.4746, 0.9565], ["O", 0.7099, 0.6705, 0.5633], ["O", 0.5959, 0.6537, 0.6432], ["Be", 0.0753, 0.6893, 0.5511], ["O", 0.1195, 0.1078, 0.9848], ["O", 0.9539, 0.7519, 0.9574], ["Be", 0.853, 0.3873, 0.4907], ["O", 0.8442, 0.239, 0.5977], ["Al", 0.2897, 0.7303, 0.7081], ["Be", 0.4358, 0.255, 0.8513], ["Be", 0.2922, 0.2428, 0.8076], ["O", 0.6301, 0.6279, 0.4438], ["Be", 0.4243, 0.821, 0.8616], ["O", 0.9511, 0.9514, 0.4649], ["O", 0.2259, 0.1446, 0.6843], ["O", 0.848, 0.0277, 0.6729], ["Be", 0.6891, 0.3843, 0.6626], ["Be", 0.647, 0.5015, 0.8838], ["Be", 0.5943, 0.8611, 0.9232], ["O", 0.7626, 0.2173, 0.823], ["O", 0.8268, 0.4387, 0.8052], ["O", 0.0002, 0.8888, 0.6086], ["Al", 0.714, 0.9959, 0.554], ["O", 0.3879, 0.329, 0.8911], ["O", 0.7517, 0.3006, 0.4698], ["O", 0.5641, 0.3457, 0.6333], ["Be", 0.7928, 0.5318, 0.7259], ["O", 0.6202, 0.1307, 0.9867], ["O", 0.0371, 0.0628, 0.7275], ["Be", 0.019, 0.9307, 0.8015], ["Be", 0.4362, 0.432, 0.9331], ["O", 0.127, 0.1156, 0.4422], ["O", 0.6995, 0.8016, 0.8943], ["O", 0.2657, 0.4173, 0.699], ["O", 0.1606, 0.2693, 0.9161], ["O", 0.8519, 0.3649, 0.5387], ["Be", 0.2307, 0.6632, 0.897], ["O", 0.2801, 0.9367, 0.9615], ["Be", 0.2541, 0.0193, 0.847], ["O", 0.0717, 0.4886, 0.6566], ["Be", 0.9884, 0.9113, 0.5567], ["Al", 0.7931, 0.8745, 0.6738], ["Be", 0.7844, 0.9207, 0.906], ["Be", 0.1227, 0.1386, 0.9003], ["Be", 0.5889, 0.9893, 0.6341], ["O", 0.3471, 0.4167, 0.5512], ["O", 0.1342, 0.6175, 0.9838], ["Be", 0.0612, 0.2544, 0.8365], ["O", 0.335, 0.5375, 0.8174], ["O", 0.6322, 0.6175, 0.9954], ["O", 0.2098, 0.6634, 0.5403], ["O", 0.5071, 0.7599, 0.9504], ["Al", 0.284, 0.2586, 0.7158], ["O", 0.1303, 0.655, 0.7141], ["O", 0.4758, 0.0738, 0.6443], ["O", 0.7908, 0.7655, 0.4823], ["O", 0.0628, 0.039, 0.5576], ["Be", 0.7547, 0.9725, 0.8252], ["O", 0.0122, 0.1575, 0.8681], ["Al", 0.4757, 0.3951, 0.5165], ["Be", 0.5863, 0.6019, 0.5521], ["O", 0.4234, 0.3115, 0.8074], ["O", 0.5855, 0.4602, 0.5533], ["Be", 0.4086, 0.6347, 0.8414], ["O", 0.6103, 0.8749, 0.5405], ["O", 0.9913, 0.2666, 0.7936], ["Be", 0.734, 0.7864, 0.5308], ["O", 0.6246, 0.1343, 0.4446], ["O", 0.1615, 0.784, 0.9056], ["Be", 0.4625, 0.6484, 0.9219], ["Al", 0.7994, 0.1442, 0.6386], ["Be", 0.8306, 0.413, 0.9178], ["Be", 0.1171, 0.7269, 0.7558], ["O", 0.3434, 0.9088, 0.8308], ["O", 0.4994, 0.9221, 0.8868], ["O", 0.9519, 0.2631, 0.9576], ["O", 0.7491, 0.8326, 0.8118], ["O", 0.0731, 0.535, 0.8035], ["Al", 0.3214, 0.5755, 0.5661], ["O", 0.4935, 0.3055, 0.9569], ["O", 0.8499, 0.8706, 0.7263], ["O", 0.3157, 0.8537, 0.6769], ["Al", 0.9687, 0.4254, 0.7797], ["O", 0.0567, 0.1278, 0.6385], ["Be", 0.9581, 0.7617, 0.6164], ["O", 0.9329, 0.9193, 0.8932], ["Be", 0.6197, 0.4141, 0.5962], ["O", 0.9464, 0.4649, 0.4686], ["O", 0.3673, 0.6926, 0.8856], ["O", 0.754, 0.4641, 0.6152], ["O", 0.7112, 0.9461, 0.9497], ["O", 0.5299, 0.5271, 0.9097], ["Al", 0.4513, 0.2343, 0.6478], ["O", 0.6173, 0.0471, 0.8114], ["O", 0.0042, 0.7737, 0.7886], ["Be", 0.7512, 0.5539, 0.8041], ["Be", 0.0893, 0.1036, 0.6847], ["Be", 0.2011, 0.7917, 0.5143], ["O", 0.4665, 0.4882, 0.4739], ["O", 0.4632, 0.4478, 0.749], ["Be", 0.2186, 0.9111, 0.9204], ["Be", 0.7793, 0.3497, 0.8395], ["O", 0.9747, 0.6613, 0.8679], ["O", 0.2469, 0.7846, 0.7607], ["O", 0.6335, 0.8834, 0.6663], ["Be", 0.2002, 0.4897, 0.8327], ["O", 0.5028, 0.7355, 0.8298], ["O", 0.3309, 0.5064, 0.9545], ["Be", 0.6853, 0.1441, 0.8583], ["Be", 0.2442, 0.3373, 0.8864], ["O", 0.2477, 0.5468, 0.6161], ["Be", 0.9121, 0.8517, 0.495], ["Al", 0.3625, 0.9523, 0.6384], ["O", 0.1193, 0.6275, 0.4426], ["Be", 0.7345, 0.2182, 0.7225], ["O", 0.7489, 0.2568, 0.6765]]}, "definitions": "The barrier for holes is the channel's valence edge less the insulator's, and that for electrons is the insulator's conduction edge less the channel's. By our own rule, the glass's valence edge passes over one filled level for every 20 anions, which in oxides usually puts it 0.2 to 0.7 eV under the highest, and with nitrogen can put it further. Its conduction edge passes over up to as many empty levels that are spread over fewer than ten atoms.", "run_times": ["r²SCAN and HSE06 on the channel's crystal in our DFT code (8 atoms): 26 s on 16 vCPUs (Intel Xeon).", "melt, quench and vibrations of the glass with PET-MAD, 6 runs (147 atoms): 2,526 to 6,368 s each on 4 vCPUs (AMD EPYC).", "r²SCAN relaxation of the glass in our DFT code, 6 runs (147 atoms): 114 to 233 s each on 16 vCPUs (AMD EPYC).", "levels of the glass in our DFT code, once with HSE06 and twice with dielectric-dependent PBE0, 6 runs (147 atoms): 139 to 283 s each on 16 vCPUs (AMD EPYC, Intel Xeon).", "melt and quench of the insulator on the channel with PET-MAD, 10 runs (272 atoms): 1,223 to 3,339 s each on 16 vCPUs (AMD EPYC, Intel Xeon).", "r²SCAN relaxation of the stack in our DFT code, 10 runs (272 atoms): 116 to 390 s each on 16 vCPUs (AMD EPYC, Intel Xeon)."]}